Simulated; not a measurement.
{"formula": "Cs3Rb3Zn2O5", "space_group": "Cm", "property": "effective masses", "method": {"name": "r²SCAN without spin–orbit coupling or phonons, as the bare bands' conductivity masses, averaged over each edge's carriers at 300 K", "program": "The DFT code and BoltzTraP2 26.3.1", "known_error": "We have no test on bands as narrow as its holes', whose masses depend strongly on the functional, and whose real carriers often hop as small polarons, while in our tests the electrons' masses of 12 semiconductors were 8% off HSE06's."}, "notes": ["A carrier's mass is the harmonic mean over directions.", "The distance to the next band is the least at one k-point, among the states within 0.1 eV of the edge.", "Values are capped at 50 mₑ. A heavier mass is only rough, and the interpolation's noise can make it far too light.", "Coordinates of k are in the reciprocal axes of the conventional cell.", "The remaining notes are on the crystal's structure and ground state.", "The gap of an oxide of Zn, Cd, In or tetravalent Sn in r²SCAN is often half the real one."], "values": {"electron_mass_mₑ": 0.42, "electron_masses_by_direction_mₑ": {"at 10° from [101]": 0.39, "along b": 0.4, "at 8° from [10−1]": 0.5}, "electron_density_of_states_mass_mₑ": 0.42, "effective_density_of_conduction_states_at_300_K_per_cm3": 6.7e+18, "conduction_bottom_at": "Γ", "distance_to_the_next_conduction_band_eV": 1.56, "hole_mass_mₑ": 18, "hole_masses_by_direction_mₑ": {"at 20° from [101]": 10, "along b": 20, "at 21° from c": "over 50"}, "hole_density_of_states_mass_mₑ": 19, "effective_density_of_valence_states_at_300_K_per_cm3": 2.1e+21, "valence_top_at": "zone-boundary point k = (0, 1, 0.5)", "distance_to_the_next_valence_band_eV": 0.0}, "structure": {"cell": {"a": 7.328, "b": 12.079, "c": 7.036, "beta": 95.5}, "sites": [["Cs", "2a", 0, 0, 0], ["Cs", "4b", 0.1271, 0.2932, 0.7899], ["Rb", "2a", 0.27, 0, 0.6112], ["Rb", "4b", 0.1372, 0.2673, 0.2987], ["Zn", "2a", 0.4275, 0, 0.144], ["Zn", "2a", 0.8294, 0, 0.4883], ["O", "2a", 0.5769, 0, 0.3835], ["O", "4b", 0.3342, 0.1337, 0.0355], ["O", "4b", 0.4459, 0.3647, 0.5489]], "relaxed_in": "r²SCAN", "starting_structure": "a calculated one from the Open Quantum Materials Database"}, "ground_state": {"method": "r²SCAN", "program": "dft", "energy_above_hull_meV_per_atom": 14, "magnetic_order": "none"}, "notes_on_the_results": {"notes": ["Holes, whose edge lies at the zone-boundary point k = (0, 1, 0.5): 10.5 mₑ at 20° from [101], 20.0 along b and 55 at 21° from c, with a harmonic mean of 18.3. Their density-of-states mass, with all bands and valleys, is 18.8 mₑ. At the edge's own wavevector, the next band lies 0.06 eV lower. Among the states within 0.1 eV of the edge, that vertical distance falls to zero."]}, "run_times": {"this_property": ["r²SCAN single point with band energies, 5 runs (13 atoms, 32 k-points): from 13 s (bands at 243 k-points) to 38 s (bands at 320 k-points) on 16 vCPUs (Intel Xeon), summing to 2.0 min.", "r²SCAN single point with band energies (13 atoms, 32 k-points, bands at 42 k-points): 36 s on 4 vCPUs (Intel Xeon).", "BoltzTraP2, band interpolation and Boltzmann transport (13 atoms, 6 bands, 590 irreducible k-points): 31 s on 4 vCPUs (AMD EPYC).", "Together these used 37 vCPU-minutes."]}}